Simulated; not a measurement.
{"formula": "K3LiNp2S6", "space_group": "C2/m", "property": "refractive index and optical absorption", "method": {"name": "r²SCAN+rVV10 by independent particles, moved to HSE06's gap, without excitons, local fields, phonons or spin–orbit coupling", "program": "dft", "known_error": "We have no test on magnets, and in our tests on 54 other crystals with direct gaps over 1.2 eV, it missed the refractive index measured below the gap by 3% on average."}, "notes": ["Spin–orbit coupling, which is left out, splits a partly filled f shell, and may change the gap and this spectrum markedly.", "The onsets share the error of HSE06's gap. We have no test on such magnets, and in our tests on four magnetic dioxides of actinides HSE06 missed the measured gap by 0.3 eV on average.", "The remaining notes are on the crystal's structure and ground state.", "A partly filled 5f shell has several states in r²SCAN, and a calculation can end in one that is up to 0.1 eV per atom above the lowest, with another gap and another ranking of the magnetic orders.", "The ground state's moments on neptunium are the spins alone, without the orbital moments that spin–orbit coupling brings. The real moments on neptunium, and their order, may be quite different, or they may vanish.", "r²SCAN puts the filled 5f levels of neptunium too high and the empty ones too low, so the real gap may be much wider than r²SCAN's.", "With spin–orbit coupling a gap in r²SCAN+rVV10 is usually too narrow, so it needn't be nearer the real one than the gap without.", "r²SCAN+rVV10 can choose the wrong magnetic order, or give one to a crystal that really has none."], "caution": "Some of these results are doubtful; see the notes after them.", "values": {"refractive_index_at_long_wavelengths": 2.17, "electronic_permittivity": 4.69, "refractive_index_at_589_nm": 2.3, "refractive_index_at_589_nm_by_polarisation": {"perpendicular to the ab plane": 2.14, "at 32° from a": 2.34, "at 32° from b": 2.4}, "birefringence_at_long_wavelengths": 0.164, "birefringence_at_589_nm": 0.263, "abbe_number": null, "onset_of_direct_absorption_at_1_per_μm_eV": 2.55, "onset_above_band_gap_eV": 0.01, "onset_of_direct_absorption_at_10_per_μm_eV": 3.58, "direct_absorption_at_589_nm_per_μm": 0, "efficiency_of_an_ideal_solar_cell_0.5_μm_thick_by_direct_absorption_percent": 11.2}, "structure": {"cell": {"a": 6.981, "b": 12.101, "c": 7.578, "beta": 107.7}, "sites": [["K", "2a", 0, 0, 0], ["K", "4g", 0, 0.341, 0], ["Li", "2d", 0, 0.5, 0.5], ["Np", "4h", 0, 0.1672, 0.5], ["S", "4i", 0.2211, 0, 0.6996], ["S", "8j", 0.2418, 0.3259, 0.704]], "relaxed_in": "r²SCAN+rVV10", "starting_structure": "a calculated one from the Alexandria database"}, "ground_state": {"method": "r²SCAN+rVV10", "program": "dft", "energy_above_hull_meV_per_atom": 1, "magnetic_order": "antiferromagnetic"}, "notes_on_the_results": {"notes": ["Every transition is moved up by 1.37 eV, which makes the least direct gap 2.55 eV, as in HSE06. That is also its band gap, to within 0.02 eV.", "The transition across r²SCAN+rVV10's least direct gap is forbidden or nearly so: its Kane energy 2|p|²/m is under 0.01 eV. The first transition at that point whose mean Kane energy is 1 eV or more lies 3.02 eV higher.", "Some polarisation reaches 1 per μm at 2.55 eV, and at 2.86 eV all of them do, a spread of 0.32 eV. The first polarisation lies at 30° from b and the last at 32° from b, 10° apart.", "Up to 10 eV, the mean ε₂, smoothed by 0.1 eV, has peaks of 0.91 at 2.7 eV and 4.9 at 5.9 eV.", "The mean index rises by 0.2938 from 656 to 486 nm, for an Abbe number of 4.4, which doesn't count, since the crystal absorbs at or near those wavelengths.", "Sunlight (AM1.5G) offers 5.7 mA/cm² above the band gap of 2.54 eV, of which a film 500 nm thick on a mirror, with no reflection at its front, absorbs 5.4. With only the radiative loss of a perfect absorber with that gap, a film's efficiency would be 11.2%. That is as uncertain as the absorption near the edge.", "The shift exceeds the gap that it corrects, so the strength of the absorption near the edge is uncertain. Where that absorption is strong, the index is uncertain too, even at long wavelengths. In a magnet one shift for all transitions is crude, and those within an ion's own shell, which colour many such crystals, are missing. With Np, spin–orbit coupling could lower the edge by anything from almost nothing to about 1.2 eV, and no value from this spectrum is corrected for that. If p, d or f levels of Np form a band edge, spin–orbit coupling mixes them, which can brighten a weak or forbidden transition, though not one that parity forbids, and can shrink the spread between polarisations. r²SCAN+rVV10 misplaces the f levels of Np, so the transitions from or to them are unreliable."]}, "run_times": {"this_property": ["HSE06 single point with band energies, with its SCF unconverged (24 atoms, 18 k-points, bands at 8 k-points, spin-polarised): 2.5 min on 32 vCPUs (Intel Xeon).", "HSE06 single point with band energies, 2 runs (24 atoms, 18 k-points, bands at 8 k-points, spin-polarised): 15 to 24 min each on 32 vCPUs (Intel Xeon).", "PBEsol+U single point, 2 runs (24 atoms, 6 k-points, spin-polarised): 21 to 53 s each on 4 vCPUs (Intel Xeon).", "PBEsol+U single point (24 atoms, 6 k-points, spin-polarised): 45 s on 16 vCPUs (AMD EPYC).", "PBEsol+U search for the lowest filling of the orbitals (24 atoms, 6 k-points, spin-polarised, light settings): 9.2 min on 4 vCPUs (Intel Xeon).", "r²SCAN+rVV10 single point with independent-particle optics, 2 runs (24 atoms, 90 k-points, spin-polarised): 7.6 min (1 k-point for the optics, 84 empty bands) and 42 min (159 empty bands, k·p interpolation between the k-points) on 16 vCPUs (AMD EPYC).", "Together these used 36 vCPU-hours."]}}